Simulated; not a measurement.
{"formula": "RbPuNbO6", "space_group": "C2", "property": "magnetic ground state among collinear orders", "method": {"name": "r²SCAN+U (U = 1 eV on Pu)", "program": "dft", "known_error": "Our tests don't give its error for the magnetic order of a compound of Np or Pu, and it can choose the wrong order, or give one to a crystal that really has none."}, "notes": ["The moments are spins alone, and a site's is that within a sphere whose radius is about 0.4 of its atom's shortest bond.", "A label such as O3 counts that element's sites, in the structure's order.", "The values with spin–orbit coupling rest on a further run, with no atom moved and the spins started along c. All the others leave it out. A small change in an actinide's spin doesn't show that the coupling matters little.", "The moments on plutonium are the spins alone, without the orbital moment, which opposes the spin and is usually as large or larger. The real moments on plutonium, and their order, may be quite different, or they may vanish.", "With spin–orbit coupling a gap in r²SCAN+U is usually too narrow, so it needn't be nearer the real one than the gap without."], "caution": "Some of these results are doubtful; see the notes after them.", "structure": {"cell": {"a": 5.288, "b": 10.764, "c": 6.089, "beta": 94.72}, "sites": [["Rb", "2a", 0, 0, 0], ["Pu", "2b", 0, 0.6901, 0.5], ["Nb", "2b", 0, 0.3913, 0.5], ["O", "4c", 0.132, 0.5107, 0.328], ["O", "4c", 0.2183, 0.8238, 0.3245], ["O", "4c", 0.2259, 0.1972, 0.3054]], "relaxed_in": "r²SCAN+U (U = 1 eV on Pu)", "starting_structure": "a calculated one from the Alexandria database"}, "values": {"magnetic_order": "ferromagnetic", "kind_of_order_is_decided_in_this_method": false, "net_moment_μB_per_formula_unit": 2.0, "magnetisation_T": 0.13, "site_moments_μB": {"Pu": 1.71, "O3": -0.1}, "with_spin_orbit": {"sizes_of_spin_moments_μB": {"Pu": 1.57}, "net_spin_moment_μB_per_formula_unit": 1.87}, "without_it_on_the_same_k_points": {"sizes_of_spin_moments_μB": {"Pu": 1.71}, "net_spin_moment_μB_per_formula_unit": 2.0}, "list_of_orders": [{"order": "spins opposed in none of the Pu–Pu pairs at 5.29 Å, all at 6.00 Å and none at 6.09 Å", "energy_meV_per_magnetic_atom": 0.0}, {"order": "spins opposed in none of the Pu–Pu pairs at 5.29 Å, none at 6.00 Å and all at 6.09 Å", "energy_meV_per_magnetic_atom": 0.0}, {"order": "parallel spins", "energy_meV_per_magnetic_atom": 0}, {"order": "spins opposed in none of the Pu–Pu pairs at 5.29 Å, all at 6.00 Å and all at 6.09 Å", "energy_meV_per_magnetic_atom": 0.0}, {"order": "spins opposed in all of the Pu–Pu pairs at 5.29 Å, half at 6.00 Å and none at 6.09 Å", "energy_meV_per_magnetic_atom": 0.1}]}, "ground_state": {"method": "r²SCAN+U", "program": "dft", "energy_above_hull_meV_per_atom": 82}, "notes_on_the_results": {"notes": ["By their coarse meshes of k-points, the list's energies can be several meV off.", "The lowest orders that were compared lie within 1 meV per magnetic atom of each other, so in this method the crystal would order only below about 10 K, if at all, unless other pairs of spins couple more strongly.", "The magnetic order is undecided, since the lowest states are too close to rank with confidence. One of them has opposed spins and no net moment, and the values are for another.", "This is the lowest state found from seven collinear starts. The list's distances and energies, per Pu, are from rougher runs with fewer k-points, on the structure relaxed from parallel spins. With the full k-points, and relaxed only where that promised a gain, the best other state lies within 0.1 meV per Pu of it. The gap depends on the order: in r²SCAN+U and on the same k-points, another state, with opposed spins and no net moment, has a gap that is 0.06 eV wider. The list leaves out further states, from +0.1 up.", "The electrons with a U may settle in several states, and this is the lowest that a search found in this cell."]}}